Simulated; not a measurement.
{"formula": "Sr4PbSe5", "space_group": "I4/m", "property": "refractive index and optical absorption", "method": {"name": "r²SCAN+rVV10 by independent particles, moved to HSE06's gap, without excitons, local fields, phonons or spin–orbit coupling", "program": "dft", "known_error": "In our tests on 54 crystals with direct gaps over 1.2 eV, it missed the refractive index measured below the gap by 3% on average, while Abbe numbers were about a quarter too high, and absorption near the edge was often only half the measured."}, "notes": ["If p, d or f levels of Pb form a band edge, spin–orbit coupling mixes them, which can shrink the spread between polarisations.", "The onsets share the error of HSE06's gap. In our tests on 56 compounds of Tl, Pb or Bi, HSE06 without spin–orbit coupling missed the measured gap by 0.5 eV on average, and was usually too wide.", "Coordinates of k are in the reciprocal axes of the conventional cell.", "The remaining notes are on the crystal's structure and ground state.", "The gap in r²SCAN+rVV10 is typically 20 to 30% too narrow, by our tests.", "With spin–orbit coupling a gap in r²SCAN+rVV10 is usually too narrow, so it needn't be nearer the real one than the gap without."], "caution": "Some of these results are doubtful; see the notes after them.", "structure": {"cell": {"a": 9.848, "c": 6.219}, "sites": [["Sr", "8h", 0.2008, 0.3988, 0], ["Pb", "2a", 0, 0, 0], ["Se", "2b", 0, 0, 0.5], ["Se", "8h", 0.0999, 0.6997, 0]], "relaxed_in": "r²SCAN+rVV10", "starting_structure": "a calculated one from the Alexandria database"}, "values": {"refractive_index_at_long_wavelengths": 2.46, "electronic_permittivity": 6.05, "refractive_index_at_589_nm": 2.71, "refractive_index_at_589_nm_by_polarisation": {"across c": 2.57, "along c": 2.98}, "birefringence_at_long_wavelengths": 0.16, "birefringence_at_589_nm": 0.406, "abbe_number": 4.6, "onset_of_direct_absorption_at_1_per_μm_eV": 2.76, "onset_above_band_gap_eV": 0.02, "onset_of_direct_absorption_at_10_per_μm_eV": 2.76, "direct_absorption_at_589_nm_per_μm": 0, "efficiency_of_an_ideal_solar_cell_0.5_μm_thick_by_direct_absorption_percent": 7.6}, "ground_state": {"method": "r²SCAN+rVV10", "program": "dft", "energy_above_hull_meV_per_atom": 4, "magnetic_order": "none"}, "notes_on_the_results": {"notes": ["Every transition is moved up by 0.26 eV, which makes the least direct gap 2.76 eV, as in HSE06. The band gap in HSE06 is 2.74 eV, and without phonons nothing is absorbed between the two.", "The transition across r²SCAN+rVV10's least direct gap, at the zone-boundary point k = (0.5, 0, 0.5), is allowed: its Kane energy 2|p|²/m is 6.85 eV, as a mean over polarisations (0.01 across c and 21 along c).", "Some polarisation reaches 1 per μm at 2.76 eV, and at 3.60 eV all of them do, a spread of 0.83 eV. By axis, it is first reached at 3.60 eV across c and 2.76 eV along c.", "Up to 10 eV, the mean ε₂, smoothed by 0.1 eV, has a peak of 15 at 4.6 eV.", "Sunlight (AM1.5G) offers 3.6 mA/cm² above the band gap of 2.74 eV, of which a film 500 nm thick on a mirror, with no reflection at its front, absorbs 3.4. With only the radiative loss of a perfect absorber with that gap, a film's efficiency would be 7.6%.", "Spin–orbit coupling, which is left out, narrows the least direct gap by 0.49 eV, and may move the onsets by as much. The Abbe number would be lower, with the edge so near to blue light. A solar cell's efficiency could be far from this one."]}, "run_times": {"this_property": ["HSE06 single point with band energies (10 atoms, 45 k-points, bands at 6 k-points): 16 s on 16 vCPUs (AMD EPYC).", "r²SCAN+rVV10 single point with independent-particle optics (10 atoms, 48 k-points, 12-point k-mesh for the optics, 141 bands, k·p interpolation between the k-points): 78 s on 4 vCPUs (Intel Xeon).", "r²SCAN+rVV10 single point with independent-particle optics (10 atoms, 48 k-points, 1 k-point for the optics, 43 empty bands): 35 s on 4 vCPUs (Intel Xeon).", "Together these used 12 vCPU-minutes."]}}